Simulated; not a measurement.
{"formula": "NaTlCaBr4", "space_group": "Imma", "property": "relaxed structure and formation energy", "method": {"name": "r²SCAN+rVV10", "program": "our DFT code"}, "notes": ["The values with spin–orbit coupling rest on a further run, with no atom moved. All the others leave it out. In our tests on six compounds, our DFT code and VASP differed by 0.01 eV per atom on average in the coupling's effect on the formation energy.", "The hull is built from a list of measured and predicted phases of these elements, in the same method. Most of those were relaxed by a learned potential and then loosely by DFT, which in a few left the potential's cell as it was.", "Without spin–orbit coupling, which lowers free atoms of Tl, Pb, Bi and Po, the cohesive energy is too high.", "A label such as Br1 counts that element's sites, in the structure's order.", "The formation energy is relative to bcc Na, hcp Tl, fcc Ca and solid Br₂.", "Our list of phases has no other structure of this formula, so none was compared.", "Without spin–orbit coupling, the gap in r²SCAN+rVV10 of a halide of Tl or Pb is typically about 10% too narrow.", "With spin–orbit coupling a gap in r²SCAN+rVV10 is usually too narrow, so it needn't be nearer the real one than the gap without."], "caution": "Some of these results are doubtful; see the notes after them.", "structure": {"cell": {"a": 8.833, "b": 10.134, "c": 10.429}, "sites": [["Na", "4a", 0, 0, 0], ["Tl", "4e", 0, 0.25, 0.6934], ["Ca", "4c", 0.25, 0.25, 0.25], ["Br", "8h", 0, 0.0637, 0.2718], ["Br", "8i", 0.2067, 0.25, -0.0216]], "relaxed_in": "r²SCAN+rVV10", "before_relaxation": {"source": "a calculated one from the Alexandria database", "space_group": "Imma", "cell": {"a": 8.85, "b": 9.438, "c": 12.77}, "sites": [["Na", "4a", 0, 0, 0], ["Tl", "4e", 0, 0.25, 0.6248], ["Ca", "4c", 0.25, 0.25, 0.25], ["Br", "8h", 0, 0.0436, 0.2425], ["Br", "8i", 0.2206, 0.25, 0.0232]]}}, "values": {"formation_energy_eV_per_atom": -1.728, "energy_above_hull_meV_per_atom": 61, "cohesive_energy_eV_per_atom": 3.39, "band_gap_eV": 4.14, "gap_is_direct": false, "least_direct_gap_eV": 4.34, "density_g_per_cm3": 4.18, "volume_Å3_per_atom": 33.34, "magnetic_order": "none", "formation_energy_with_spin_orbit_eV_per_atom": -1.701, "band_gap_with_spin_orbit_eV": 3.84, "least_direct_gap_with_spin_orbit_eV": 3.99, "dimensions_of_bonding": 3, "is_polar": false, "nearest_neighbours_Å": {"Ca–Br": 2.86, "Na–Br": 2.91, "Tl–Br": 3.15}, "neighbours": {"Na": "6 Br (2 at 2.91 and 4 at 3.13 Å) [NaBr₆ octahedron, angles 71 to 109°]", "Tl": "6 Br (2 at 3.15, 2 at 3.20 and 2 at 3.49 Å) [TlBr₆ octahedron, uneven bonds, angles 63 to 111°]", "Ca": "6 Br (2 at 2.86 and 4 at 2.91 Å) [CaBr₆ octahedron, angles 81 to 99°]", "Br1": "1 Na at 2.91 Å, 2 Ca at 2.91 Å and 1 Tl at 3.20 Å", "Br2": "1 Ca at 2.86 Å, 2 Na at 3.13 Å and 2 Tl at 3.15 and 3.49 Å"}, "lowest_mixture_of_other_formulas": [{"formula": "TlCaBr3", "space_group": "Cmcm", "share_of_atoms": 0.714, "formation_energy_eV_per_atom": -1.785, "structure_is_from": "the Materials Project"}, {"formula": "NaBr", "space_group": "Fm-3m", "share_of_atoms": 0.286, "formation_energy_eV_per_atom": -1.8, "structure_is_from": "the Materials Project"}], "energy_above_that_mixture_meV_per_atom": 61}, "notes_on_the_results": {"notes": ["DFT reaches this structure both by itself and after a learned potential has taken the relaxation's first steps. No distortion of lower symmetry was looked for, except any that an order of spins or orbitals brings, so the crystal may be unstable against one.", "The crystal's relaxation moved far from the starting structure.", "Through its 6 Br, Na shares faces with 2 Tl, edges with 2 Na and 4 Ca, and corners with 4 Tl. Through its 6 Br, Tl shares faces with 2 Na, edges with 2 Tl, and corners with 4 Na and 8 Ca. Through its 6 Br, Ca shares edges with 4 Na and 2 Ca, and corners with 8 Tl.", "No moments survive from a start with parallel spins.", "The band gap is indirect, from the zone-boundary point k = (0.5, 0.5, 0.5) to a point near k = (0, 0, 0.33). The least direct gap lies at the zone-boundary point k = (0, 0.5, 0.5). Here k is in the reciprocal axes of the conventional cell."], "on_the_method": {"known_error": "On compounds with a large volume per atom in our tests, it missed measured formation enthalpies by 0.06 eV per atom and volumes by 1.7% on average. Its competing phases and elements may have used any of our builds. Put on one zero, their energies agreed within 0.13 meV per atom in nine of ten, but about one magnetic run in fifty ended in another state."}}, "run_times": {"relaxation_and_ground_state": ["The learned potential PET-MAD, first guess at the structure, which DFT may not use (14 atoms): 13 s on 4 vCPUs (Intel Xeon).", "Our DFT code, r²SCAN+rVV10 single point, 3 runs (14 atoms): from 12 s (16 k-points) to 29 s (3×3×3 k-mesh, spin-polarised) on 4 vCPUs (Intel Xeon), summing to 61 s.", "Our DFT code, r²SCAN+rVV10 relaxation, 2 runs (14 atoms): 5 s (96 k-points, 2 steps) and 14 s (3×3×3 k-mesh, 8 steps) on 16 vCPUs.", "Our DFT code, r²SCAN+rVV10 relaxation, 3 runs (14 atoms, 16 k-points): from 12 s (2 steps) to 39 s (9 steps) on 4 vCPUs (Intel Xeon), summing to 75 s.", "Our DFT code, r²SCAN+rVV10 single point with band energies, 2 runs (14 atoms, 3×3×3 k-mesh): 5 s (bands at 45 k-points) and 9 s (bands at 36 k-points) on 16 vCPUs.", "Our DFT code, r²SCAN+rVV10+SOC single point with band energies, 2 runs (14 atoms, 16 k-points): 14 s (bands at 11 k-points) and 20 s (with a search for the band edges over many further k-points) on 16 vCPUs (Intel Xeon).", "Together these used 28 vCPU-minutes."]}}